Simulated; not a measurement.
{"series": "Capture at the levels of Pt_Al in α-Al₂O₃", "what_changes": "the charge", "about": "These values are gathered from the members' own records, and the series may have further members that aren't given here. A pair of members is compared in the methods that have both. The methods disagree on it if two put it in opposite orders, each by more than any stated margin, and it's otherwise too close to tell if one is within that margin. Signs are counted likewise. A percentage is null where the mean size is within the margin. Agreement between methods doesn't show that they're right.", "quantities": [{"quantity": "the level above the valence band, in eV", "methods_and_checks": ["DFT, in supercells of 120 to 224 sites, with the screened hybrid HSE06, r²SCAN with 1/ε∞ of exact exchange (DD-r²SCAN), the middle-range hybrid HISS and plain r²SCAN. Each has its own band edges and its own curves, along the line between the two charges' minima. A small v is a vacancy. HSE06's levels passed their lab check, missing 55 measured ones, mostly in Si, Ge and GaN, by 0.13 eV on average (10% of the gap), while HISS's and r²SCAN's failed it. HSE06's differences within a host missed by 0.14 eV, nearly their own mean size, its only three in oxides were about 0.4 eV too shallow, and no gate oxide or silicon nitride was checked."], "members": [{"member": "(+2/+1)", "note": "It's outside the gap in r²SCAN.", "HSE06": 0.1, "DD-r²SCAN": 0.88, "r²SCAN": -0.26}, {"member": "(+1/0)", "HSE06": 4.09, "DD-r²SCAN": 4.93, "HISS": 4.62, "r²SCAN": 3.37}, {"member": "(0/-1)", "HSE06": 4.76, "DD-r²SCAN": 5.54, "HISS": 5.31, "r²SCAN": 4.02}, {"member": "(-1/-2)", "note": "-2 is never the stable charge.", "HSE06": 6.09, "DD-r²SCAN": 7.28, "HISS": 6.85, "r²SCAN": 5.35}, {"member": "(-2/-3)", "note": "-2 is never the stable charge.", "HSE06": 6.08, "DD-r²SCAN": 7.35, "HISS": 7.0, "r²SCAN": 5.24}, {"member": "(-4/-5)", "note": "-4 is never the stable charge. Its own record has further notes. In Pt_Al(-4), Pt has left its site. The search for starts, in HSE06 or r²SCAN, met a state well under its own lowest Pt_Al(-5), at this charge or another, in which the host had rearranged further or another defect had formed. That state wasn't taken as a start.", "HSE06": 6.71, "DD-r²SCAN": 7.79, "HISS": 7.39, "r²SCAN": 5.96}]}, {"quantity": "the mean of the two charges' relaxation energies, in eV", "methods_and_checks": ["DFT, in supercells of 120 to 224 sites, with the screened hybrid HSE06, r²SCAN with 1/ε∞ of exact exchange (DD-r²SCAN), the middle-range hybrid HISS and plain r²SCAN. Each has its own band edges and its own curves, along the line between the two charges' minima. A small v is a vacancy. These missed their lab check: 20 in HSE06, mostly in GaN, were too large by 0.17 eV on average (53% of their mean), as an offset and not a factor, though changes within a host were good to 28%."], "members": [{"member": "(+2/+1)", "note": "HSE06's and r²SCAN's rest on an extended curve.", "HSE06": 0.93, "DD-r²SCAN": 1.15, "HISS": 1.09}, {"member": "(+1/0)", "HSE06": 1.64, "DD-r²SCAN": 1.75, "HISS": 1.77, "r²SCAN": 1.54}, {"member": "(0/-1)", "HSE06": 1.68, "DD-r²SCAN": 1.79, "HISS": 1.81, "r²SCAN": 1.58}, {"member": "(-1/-2)", "note": "-2 is never the stable charge.", "HSE06": 2.09, "DD-r²SCAN": 2.11, "HISS": 2.09, "r²SCAN": 2.09}, {"member": "(-2/-3)", "note": "-2 is never the stable charge.", "HSE06": 1.58, "DD-r²SCAN": 1.72, "HISS": 1.71, "r²SCAN": 1.56}, {"member": "(-4/-5)", "note": "-4 is never the stable charge. Its own record has further notes. In Pt_Al(-4), Pt has left its site.", "HSE06": 2.08, "DD-r²SCAN": 2.26, "HISS": 2.26, "r²SCAN": 2.03}]}, {"quantity": "the classical barrier to capturing an electron, in eV, where the level is in the gap and the curves give one under 2.5", "methods_and_checks": ["DFT, in supercells of 120 to 224 sites, with the screened hybrid HSE06, r²SCAN with 1/ε∞ of exact exchange (DD-r²SCAN), the middle-range hybrid HISS and plain r²SCAN. Each has its own band edges and its own curves, along the line between the two charges' minima. A small v is a vacancy. These missed their lab check: half of 16 in HSE06 were 0.12 to 2.3 eV where the measured activation energy is under 0.09, so a high one doesn't show that the real capture is slow."], "members": [{"member": "(+2/+1)", "note": "HSE06's is over 2.5."}, {"member": "(+1/0)", "note": "HSE06's, DD-r²SCAN's, HISS's and r²SCAN's rest on an extended curve."}, {"member": "(0/-1)"}, {"member": "(-1/-2)", "note": "-2 is never the stable charge. HSE06's, DD-r²SCAN's and HISS's rest on an extended curve.", "HSE06": 0.02, "r²SCAN": 0.0}, {"member": "(-2/-3)", "note": "-2 is never the stable charge.", "HSE06": 0.03, "r²SCAN": 0.02}, {"member": "(-4/-5)", "note": "-4 is never the stable charge. Its own record has further notes. In Pt_Al(-4), Pt has left its site.", "DD-r²SCAN": 0.01, "HISS": 0.09}]}, {"quantity": "the classical barrier to capturing a hole, in eV, where the level is in the gap and the curves give one under 2.5", "methods_and_checks": ["DFT, in supercells of 120 to 224 sites, with the screened hybrid HSE06, r²SCAN with 1/ε∞ of exact exchange (DD-r²SCAN), the middle-range hybrid HISS and plain r²SCAN. Each has its own band edges and its own curves, along the line between the two charges' minima. A small v is a vacancy. These missed their lab check: half of 16 in HSE06 were 0.12 to 2.3 eV where the measured activation energy is under 0.09, so a high one doesn't show that the real capture is slow."], "members": [{"member": "(+2/+1)", "DD-r²SCAN": 0.01}, {"member": "(+1/0)"}, {"member": "(0/-1)", "note": "HSE06's, DD-r²SCAN's, HISS's and r²SCAN's rest on an extended curve."}, {"member": "(-1/-2)", "note": "-2 is never the stable charge. HSE06's and r²SCAN's rest on an extended curve."}, {"member": "(-2/-3)", "note": "-2 is never the stable charge. HSE06's is over 2.5."}, {"member": "(-4/-5)", "note": "-4 is never the stable charge. Its own record has further notes. In Pt_Al(-4), Pt has left its site. HSE06's is over 2.5."}]}]}